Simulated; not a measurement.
{"series": "Competing phases: rutile TiO₂ with n times 1 Al for Ti and 1 interstitial Li, in the lowest arrangement found, stress-free", "what_changes": "the share", "about": "These values are gathered from the members' own records, and the series may have further members that aren't given here. A pair of members is compared in the methods that have both. The methods disagree on it if two put it in opposite orders, each by more than any stated margin, and it's otherwise too close to tell if one is within that margin. Signs are counted likewise. A percentage is null where the mean size is within the margin. Agreement between methods doesn't show that they're right.", "quantities": [{"quantity": "the anatase phase's energy over the rutile one's, in meV per formula unit", "methods_and_checks": [{"for": ["n = 0"], "about": "DFT in VASP at 0 K, in small ordered cells, from structures that the learned potential PET-MAD proposed. Each functional has its own relaxations, but for HSE06, which is on the r²SCAN+rVV10 structures. Of the checks against measurements that bear on such cells, r²SCAN+rVV10 passed none and missed 1, as the members' records say. Every method here puts undoped anatase, brookite and α-PbO₂-type TiO₂ below rutile, though all three are measured to lie above it."}, {"for": ["n = 1 in 16 formula units, Ti₁₅AlLiO₃₂", "n = 1 in 8 formula units, Ti₇AlLiO₁₆", "n = 2 in 8 formula units, Ti₆Al₂Li₂O₁₆"], "about": "DFT in VASP at 0 K, in small ordered cells, from structures that the learned potential PET-MAD proposed. Each functional has its own relaxations, but for HSE06, which is on the r²SCAN+rVV10 structures. Of the checks against measurements that bear on such cells, r²SCAN+rVV10 passed none and missed 1, as the members' records say. A doped cell is one arrangement in one shape of cell, either of which can decide the sign of a change. Every method here puts undoped anatase, brookite and α-PbO₂-type TiO₂ below rutile, though all three are measured to lie above it."}], "members": [{"member": "n = 0", "r²SCAN+rVV10": -4.3, "PBEsol": -62.8, "LDA": -34.6, "HSE06": -91.3}, {"member": "n = 1 in 16 formula units, Ti₁₅AlLiO₃₂", "r²SCAN+rVV10": -13.7, "PBEsol": -65.1, "LDA": -41.4, "HSE06": -98.4}, {"member": "n = 1 in 8 formula units, Ti₇AlLiO₁₆", "r²SCAN+rVV10": -51.9, "PBEsol": -99.8, "LDA": -77.1, "HSE06": -129.6}, {"member": "n = 2 in 8 formula units, Ti₆Al₂Li₂O₁₆", "note": "As the cell repeats, its added Al and Li atoms form endless sheets of sites under 4.7 Å apart, with the arrangement that is lowest in r²SCAN+rVV10 and the LDA. As the cell repeats, its added Al and Li atoms form an endless network of sites under 4.7 Å apart, with the arrangement that is lowest in PBEsol. The rutile cell ends in another form in PBEsol than in r²SCAN+rVV10 and the LDA, so their values are for different structures, in which some distances differ by about 1.8 Å or more, even at one volume. The functionals end in different forms of the rutile cell, whose framework's bonds number 48 in r²SCAN+rVV10, 44 in PBEsol and 48 in the LDA.", "r²SCAN+rVV10": -66.3, "PBEsol": -105.9, "LDA": -93.0, "HSE06": -126.7}], "agreement": {"margin": 1.5, "all methods": {"on_each_member's_sign": {"agree": 4, "disagree": 0}, "on_each_pair's_order": {"agree": 5, "disagree": 1}}, "PBEsol against r²SCAN+rVV10": {"on_each_member's_sign": {"agree": 4, "disagree": 0}, "on_each_pair's_order": {"agree": 6, "disagree": 0}, "mean_difference": -49.4, "mean_absolute_difference_as_percent_of_the_mean_size": 144.9, "mean_absolute_difference_in_changes_between_members_as_percent_of_their_mean_size": 26.9}, "LDA against r²SCAN+rVV10": {"on_each_member's_sign": {"agree": 4, "disagree": 0}, "on_each_pair's_order": {"agree": 6, "disagree": 0}, "mean_difference": -27.5, "mean_absolute_difference_as_percent_of_the_mean_size": 80.7, "mean_absolute_difference_in_changes_between_members_as_percent_of_their_mean_size": 7.3}, "HSE06 against r²SCAN+rVV10": {"on_each_member's_sign": {"agree": 4, "disagree": 0}, "on_each_pair's_order": {"agree": 5, "disagree": 1}, "mean_difference": -77.5, "mean_absolute_difference_as_percent_of_the_mean_size": 227.5, "mean_absolute_difference_in_changes_between_members_as_percent_of_their_mean_size": 38.7}}}]}